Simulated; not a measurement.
{"formula": "Fe3C", "space_group": "P6_322", "property": "orbital make-up of the electronic states", "method": {"name": "r²SCAN, with Löwdin's projections of the states", "program": "our DFT code", "known_error": "In our tests on 61 crystals, our DFT code and VASP agreed within 0.05 eV on a centre and 1 point on a share nine times in ten, but another choice of orbitals often changes a share by 10 to 60% of itself, and typically moves a centre by 0.1 eV, or by 0.3 for an early metal's d and 0.7 for a metal's p."}, "notes": ["Our DFT code projects the states on free atoms' orbitals, made orthogonal by Löwdin's method, and our own script averages over energy, so counts and shares are approximate.", "A shell's centre is the mean energy of the middle 80% of its filled states, over all its element's atoms, and its marks are the means around their 10% and 90% points. Its count includes its share of the bonds, so a formally empty shell has one too.", "Energies are from the Fermi level, and states are counted down to −12 eV, or −17 for C 2p. A shell may have gaps between its marks, so its centre is a mean and needn't be a level. Weight in a distant band can pull a mark far out, and the centre too.", "Densities of states are of both spins, and are converged to about 5%, except beside narrow peaks and in dips. Those at the Fermi level are averaged over about 0.1 eV, so beside a steep edge they take in its tail.", "The rest of the states lies in shells that aren't named, such as most elements' outer s, or in no orbital, as between the atoms. Most metals' empty p shells aren't projected on, so their neighbours' counts and shares take in part of that weight.", "The remaining notes are on the crystal's structure and ground state.", "r²SCAN puts the magnetic metals Cr, Fe and Co too low in energy beside many of their compounds, so one that has been made can seem unstable, most of all where that element is among its competing phases.", "r²SCAN can give a metal moments that are too large, or that the real one lacks, and can choose the wrong order."], "values": {"filled_shells": {"Fe 3d": {"electrons_per_atom": 6.6, "centre_eV": -2.75, "lower_mark_eV": -5.3, "upper_mark_eV": -0.8}, "C 2p": {"electrons_per_atom": 3.5, "centre_eV": -5.61, "lower_mark_eV": -7.2, "upper_mark_eV": -2.4}}, "states_at_the_fermi_level_per_eV_per_atom": 0.57, "mean_states_per_eV_per_atom_in_ranges_from_the_fermi_level": {"−1.5 to 0 eV": 0.73, "−0.3 to 0 eV": 0.93, "0 to 0.3 eV": 0.4, "0 to 1.5 eV": 0.67}, "shares_at_the_fermi_level_percent": {"Fe 3d": 84, "C 2p": 7, "the rest": 8}, "states_at_the_fermi_level_per_eV_per_atom_of_its_element": {"Fe 3d": 0.64, "C 2p": 0.17}}, "structure": {"cell": {"a": 4.664, "c": 4.32}, "sites": [["Fe", "6g", 0.3165, 0, 0], ["C", "2c", "1/3", "2/3", 0.25]], "relaxed_in": "r²SCAN", "starting_structure": "a calculated one from the Materials Project"}, "ground_state": {"method": "r²SCAN", "program": "our DFT code", "energy_above_hull_meV_per_atom": 149, "magnetic_order": "ferromagnetic"}, "notes_on_the_results": {"notes": ["Within 1.5 eV of the Fermi level the density of states, per eV and atom and averaged over about 0.1 eV, is highest (1.20) at the lower end of that range. Within 1.5 eV of the Fermi level it is lowest (0.38) at +0.20 eV."]}, "run_times": {"this_property": ["Our DFT code, r²SCAN single point with density of states (8 atoms, 648 k-points, 3,840-point k-mesh for the density of states, spin-polarised): 37 s on 16 vCPUs (AMD EPYC)."]}}